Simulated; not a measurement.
{"formula": "Pb2InNpCl8", "space_group": "P2/m", "property": "magnetic ground state among collinear orders", "method": {"name": "r²SCAN+U (U = 1 eV on Np)", "program": "dft", "known_error": "Our tests don't give its error for the magnetic order of a compound of Np or Pu, and it can choose the wrong order, or give one to a crystal that really has none."}, "notes": ["The moments are spins alone, and a site's is that within a sphere whose radius is about 0.4 of its atom's shortest bond.", "The values with spin–orbit coupling rest on a further run, with no atom moved and the spins started along c. All the others leave it out. A small change in an actinide's spin doesn't show that the coupling matters little.", "The moments on neptunium are the spins alone, without the orbital moment, which opposes the spin and is usually as large or larger. The real moments on neptunium, and their order, may be quite different, or they may vanish.", "With spin–orbit coupling a gap in r²SCAN+U is usually too narrow, so it needn't be nearer the real one than the gap without."], "caution": "Some of these results are doubtful; see the notes after them.", "values": {"magnetic_order": "ferromagnetic", "kind_of_order_is_decided_in_this_method": false, "net_moment_μB_per_formula_unit": 4.0, "magnetisation_T": 0.12, "site_moments_μB": {"Np": 3.7}, "with_spin_orbit": {"sizes_of_spin_moments_μB": {"Np": 3.57}, "net_spin_moment_μB_per_formula_unit": 3.88}, "without_it_on_the_same_k_points": {"sizes_of_spin_moments_μB": {"Np": 3.7}, "net_spin_moment_μB_per_formula_unit": 4.0}, "list_of_orders": [{"order": "spins opposed in none of the Np–Np pairs at 6.68 Å, none at 6.70 Å and all at 8.94 Å", "energy_meV_per_magnetic_atom": -8.4}, {"order": "spins opposed in all of the Np–Np pairs at 6.68 Å, all at 6.70 Å and all at 8.94 Å", "energy_meV_per_magnetic_atom": -6.3}, {"order": "spins opposed in none of the Np–Np pairs at 6.68 Å, all at 6.70 Å and all at 8.94 Å", "energy_meV_per_magnetic_atom": -5.8}, {"order": "spins opposed in all of the Np–Np pairs at 6.68 Å, none at 6.70 Å and none at 8.94 Å", "energy_meV_per_magnetic_atom": -5.3}, {"order": "parallel spins", "energy_meV_per_magnetic_atom": 0}]}, "structure": {"cell": {"a": 6.679, "b": 8.94, "c": 6.703, "beta": 90.56}, "sites": [["Pb", "2i", 0, 0.2455, 0], ["In", "1g", 0.5, 0, 0.5], ["Np", "1h", 0.5, 0.5, 0.5], ["Cl", "2m", 0.2307, 0, 0.8718], ["Cl", "2n", 0.255, 0.5, 0.834], ["Cl", "4o", 0.2535, 0.2788, 0.3518]], "relaxed_in": "r²SCAN+U (U = 1 eV on Np)", "starting_structure": "a calculated one from the Alexandria database"}, "ground_state": {"method": "r²SCAN+U", "program": "dft", "energy_above_hull_meV_per_atom": 67}, "notes_on_the_results": {"notes": ["By their coarse meshes of k-points, the list's energies can be several meV off.", "The magnetic order is undecided, since the lowest states are too close to rank with confidence. One of them has opposed spins and no net moment, and the values are for another.", "This is the lowest state found from eight collinear starts. The list's distances and energies, per Np, are from rougher runs with fewer k-points, on the structure relaxed from parallel spins. With the full k-points, and relaxed only where that promised a gain, the best other state lies within 0.1 meV per Np of it. The list leaves out further states, from −4.6 up.", "The electrons with a U may settle in several states, and this is the lowest that a search found in this cell."]}}